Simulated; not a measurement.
{"formula": "V2Ru5SiB2", "space_group": "P4/mbm", "property": "magnetic ordering temperature, exchange couplings and magnons", "method": {"name": "r²SCAN linear response, with a classical Monte Carlo", "program": "The DFT code and UppASD 6.0.2"}, "notes": ["The spins are turned slightly, with all the electrons free to relax, and the energy is mapped on E = −Σ J e·e over pairs of unit vectors, so a positive J favours parallel spins.", "The model leaves out anisotropy, which can hold a collinear order against a small gain.", "The Curie–Weiss temperature is much rougher than an ordering temperature, and can have the wrong sign where couplings compete.", "A coupling's neighbours are the number of such pairs that an atom of its first site has, on average.", "An element's sites are numbered as they come in the structure.", "The remaining notes are on the crystal's structure and ground state.", "r²SCAN can give a metal moments that are too large, or that the real one lacks, and can choose the wrong order."], "caution": "Some of these results are doubtful; see the notes after them.", "structure": {"cell": {"a": 9.068, "c": 2.882}, "sites": [["V", "4g", 0.1764, 0.6764, 0], ["Ru", "2c", 0, 0.5, 0.5], ["Ru", "8j", 0.0707, 0.2093, 0.5], ["Si", "2a", 0, 0, 0], ["B", "4g", 0.3743, 0.8743, 0]], "relaxed_in": "r²SCAN", "starting_structure": "a calculated one from the Alexandria database"}, "values": {"curie_temperature_K": null, "mean_field_temperature_K": null, "curie_weiss_temperature_K": 147, "model_keeps_the_order": false, "magnon_bandwidth_meV": null, "mean_spins_with_what_they_induce_μB": {"V": 0.47}, "chief_couplings": [{"pair": "V–V", "distance_Å": 2.88, "neighbours": 2, "J_meV": 23.5}, {"pair": "V–V", "distance_Å": 4.52, "neighbours": 1, "J_meV": -6.2}, {"pair": "V–V", "distance_Å": 4.73, "neighbours": 4, "J_meV": -1.8}, {"pair": "V–V", "distance_Å": 5.54, "neighbours": 8, "J_meV": 2.0}, {"pair": "V–V", "distance_Å": 5.76, "neighbours": 2, "J_meV": -1.3}, {"pair": "V–V", "distance_Å": 8.64, "neighbours": 2, "J_meV": -6.7}]}, "ground_state": {"method": "r²SCAN", "program": "dft", "energy_above_hull_meV_per_atom": 0, "magnetic_order": "ferromagnetic", "kind_of_order_is_decided_in_this_method": false}, "notes_on_the_results": {"notes": ["In this calculation it is a metal. The moment on Ru2 (0.13 μB) counts as induced, and not as a spin. Induced moments are by Hirshfeld's partitioning.", "All of one atom's couplings add up to: V +37.9 meV. The model fades them out between 12 and 24 Å, and each sum is of the faded ones, though the chief couplings are given whole.", "Cooled in UppASD, the model ends in a spiral with a period of about 8.3 Å, 8.0 meV per spin below this order. That gain is 29.6% of the cooled state's energy. In that state the V–V pairs at 2.88 Å that are parallel in this order have a mean cosine of +0.62, and the V–V pairs at 8.64 Å that are parallel in this order have a mean cosine of −0.90.", "In a classical Monte Carlo (UppASD) the cooled state orders at 79 K, against 203 K in mean field. Since that state isn't the collinear order that was calculated, neither of its temperatures is given as a value. Couplings from small turns may not hold so far from the calculated order, so they suggest only that turning some spins would lower it. Moments this small change their size as they turn, which the model leaves out, so the temperatures may be wrong by a factor of two or more.", "The response is on a k-mesh of 384 points, with a smearing of 0.1 eV.", "A metal's distant couplings converge slowly. In our test on 142 metals of up to 16 atoms, by the force theorem, a k-mesh 1.5 times as fine, with the couplings faded out by 36 Å, changed the mean-field temperature by a median 1%. It changed those stiffnesses and magnon speeds that we would give as values by a median 3%, and one in ten by over 14%, and it reversed the order's stability against small turns in 9 of the metals.", "The remaining notes are on the crystal's structure and ground state.", "The magnetic order is undecided, since the lowest states are too close to rank with confidence."]}, "run_times": {"this_property": ["r²SCAN single point (20 atoms, 90 k-points, spin-polarised, light settings): 47 s on 4 vCPUs (Intel Xeon).", "r²SCAN single point with exchange couplings (20 atoms, 384 k-points, spin-polarised): 28 min on 16 vCPUs (Intel Xeon).", "UppASD, classical Heisenberg Monte Carlo temperature scan with the model's ground state (4 spins and 1,932 couplings per cell, supercells of some thousands of spins): 8.3 min on 2 vCPUs (AMD EPYC).", "Together these used 7.8 vCPU-hours."]}}